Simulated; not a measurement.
{"formula": "La3Ni2In7", "space_group": "Cmmm", "property": "relaxed structure and formation energy", "method": {"name": "r²SCAN", "program": "dft", "known_error": "On alloys and other crystals with few anions or none in our tests, it missed measured formation enthalpies by 0.05 eV per atom and volumes by 1.5% on average. Its competing phases and elements may have used any of our builds. Put on one zero, their energies agreed within 0.13 meV per atom in nine of ten, but about one magnetic run in fifty ended in another state."}, "notes": ["A learned potential took the relaxation's first steps, and DFT finished it. No distortion of lower symmetry was looked for, except any that an order of spins or orbitals brings, so the crystal may be unstable against one.", "The hull is built from a list of measured and predicted phases of these elements, in the same method. Most of those were relaxed by a learned potential and then loosely by DFT, which in a few left the potential's cell as it was.", "In our tests the cohesive energies of 22 transition metals missed by 0.4 eV per atom on average, and a compound carries its elements' errors in proportion.", "The states at the Fermi level are averaged over about 0.1 eV.", "A label such as La1 counts that element's sites, in the structure's order.", "The formation energy is relative to double hcp La, ferromagnetic fcc Ni and tetragonal In.", "Our list of phases has no other structure of this formula, so none was compared."], "values": {"formation_energy_eV_per_atom": -0.54, "energy_above_hull_meV_per_atom": 21, "cohesive_energy_eV_per_atom": 3.7, "band_gap_eV": 0.0, "states_at_fermi_level_per_eV_per_atom": 0.57, "unenhanced_sommerfeld_coefficient_mJ_per_K2_per_mol_of_atoms": 1.35, "density_g_per_cm3": 7.43, "volume_Å3_per_atom": 24.93, "magnetic_order": "none", "dimensions_of_bonding": 3, "is_polar": false, "nearest_neighbours_Å": {"Ni–In": 2.53, "La–In": 3.27}, "neighbours": {"La1": "12 In (4 at 3.27 and 8 at 3.38 Å)", "La2": "10 In (4 at 3.44, 4 at 3.48 and 2 at 3.60 Å) and 4 Ni at 3.58 Å", "Ni": "5 In (1 at 2.53, 2 at 2.57 and 2 at 2.59 Å) and 5 La (4 at 3.58 and 1 at 3.60 Å)", "In1": "4 La at 3.27 Å and 8 In (4 at 3.37 and 4 at 3.39 Å) [cuboctahedron]", "In2": "1 Ni at 2.53 Å, 2 In at 2.87 Å and 6 La (4 at 3.44 and 2 at 3.60 Å)", "In3 and In4": "2 Ni at 2.57 to 2.59 Å (127 to 128° apart), 6 In at 3.27 to 3.39 Å and 4 La at 3.38 to 3.48 Å"}, "lowest_mixture_of_other_formulas": [{"formula": "La5Ni6In11", "space_group": "Cmmm", "share_of_atoms": 0.5, "formation_energy_eV_per_atom": -0.516, "structure_is_from": "the Materials Project"}, {"formula": "LaIn2", "space_group": "Imma", "share_of_atoms": 0.318, "formation_energy_eV_per_atom": -0.67, "structure_is_from": "the Materials Project"}, {"formula": "LaNiIn4", "space_group": "Cmcm", "share_of_atoms": 0.182, "formation_energy_eV_per_atom": -0.494, "structure_is_from": "the Materials Project"}], "energy_above_that_mixture_meV_per_atom": 21}, "structure": {"cell": {"a": 4.637, "b": 27.92, "c": 4.621}, "sites": [["La", "2a", 0, 0, 0], ["La", "4j", 0, 0.3186, 0.5], ["Ni", "4i", 0, 0.1291, 0], ["In", "2c", 0.5, 0, 0.5], ["In", "4i", 0, 0.2198, 0], ["In", "4i", 0, 0.4119, 0], ["In", "4j", 0, 0.0884, 0.5]], "relaxed_in": "r²SCAN", "before_relaxation": {"source": "a calculated one from the Open Quantum Materials Database", "space_group": "Cmmm", "cell": {"a": 4.671, "b": 28.042, "c": 4.635}, "sites": [["La", "2a", 0, 0, 0], ["La", "4j", 0, 0.318, 0.5], ["Ni", "4i", 0, 0.1293, 0], ["In", "2c", 0.5, 0, 0.5], ["In", "4i", 0, 0.2196, 0], ["In", "4i", 0, 0.412, 0], ["In", "4j", 0, 0.088, 0.5]]}}, "notes_on_the_results": {"notes": ["The relaxed crystal is itself among the listed phases, one from OQMD.", "No lower state came from starting with parallel or opposed spins."]}, "run_times": {"relaxation_and_ground_state": ["The learned potential PET-OMat, first guess at the structure, which DFT may not use (12 atoms): 8 s on 4 vCPUs (AMD EPYC).", "r²SCAN single point, 10 runs (12 atoms): from 16 s (120 k-points, light settings) to 45 s (120 k-points, spin-polarised, light settings) on 4 vCPUs (AMD EPYC), summing to 4.5 min.", "r²SCAN single point, 5 runs (24 atoms, spin-polarised, light settings): from 15 s (60 k-points) to 33 s (98 k-points) on 16 vCPUs (AMD EPYC), summing to 1.7 min.", "r²SCAN relaxation (12 atoms, 120 k-points, 4 steps): 13 s on 16 vCPUs (AMD EPYC).", "r²SCAN single point with band energies (12 atoms, 144 k-points, bands at 143 k-points): 17 s on 16 vCPUs (AMD EPYC).", "Together these used 54 vCPU-minutes."]}}